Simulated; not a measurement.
{"material": "amorphous As₂₇Se₇₃", "family": "infrared chalcogenide glasses", "design": {"base": "Se", "second": "As", "second_percent": 27, "third": null, "third_percent": 0, "fourth": null, "fourth_percent": 0}, "nominal_atomic_percent": {"As": 27.0, "Se": 73.0}, "method": "One cell of this glass, which learned potentials quenched from the melt and DFT then relaxed. One cell's values scatter about the glass's. The melts were cooled under a load, which was chosen to bring six trial glasses near their measured densities. So fast a quench leaves more disorder than a real glass has, and the composition may really crystallise or unmix. The cells were relaxed in r²SCAN+rVV10 at one k-point, without spin, first by VASP and then more tightly by our DFT code, which moved this cell's atoms by up to 1.33 Å. The density, the neighbours, the spectrum and HSE06's levels are our DFT code's, of the cells as it left them. The moduli, the formation energy and any dielectric constant are VASP's, of the cells as VASP had left them. A cell counts as relaxed if no force is over 0.15 eV/Å. A learned potential proposes how the ions follow a strain or a field, and directions in which it slides are pinned. That can leave one cell's modulus a fifth too high. The moduli are Voigt's averages, an upper bound. Neighbours are counted within 0.4 Å of the sum of their covalent radii but not across four-membered rings, and their means are over the atoms. The mean bond length averages each kind of bond's median. The formation energy is from the elements' crystals and molecules, whose runs had their own cutoff and k-meshes, with no correction. The electrons' responses are plain r²SCAN's. The spectrum is our DFT code's, of independent electrons on a 2×2×2 mesh, with the empty bands raised by HSE06's shift. Tauc's line is fitted where α is 100,000 to 400,000 per cm. The index is at 1550 nm, from that spectrum alone. The index leaves out the defects' absorption, below the Tauc gap or under 0.25 eV in r²SCAN. From that cut up to the foot of the range of Tauc's fit, or to 0.2 eV above the cut if that is higher, ε₂ is capped by a curve of Tauc's form, (1 − cut/E)², which is scaled to meet the spectrum there, so that ε₂ falls to zero with no step. That shape is a choice. The cut, and the share of ε₂ that the cap keeps, are the whole glass's. A nearly gapless cell's index can be a fifth from the others'.", "check_against_measurements": {"summary": "Against measurements on chalcogenide films and glasses, this method's mean error, and its root-mean-square error in a change, were: density 3% low and 4% (32 cases, and 1 with no value); Young's modulus 14% low and 20% (32 cases); index 7% high and 11% (18 cases); dielectric constant κ 4% high and 24% (8 cases, and 2 with no value); Tauc gap 22% low and 29% (27 cases). Over amorphous materials of all sorts, they were 1% high and 2% for 50 bond lengths, and 1% high and 13% for 53 coordination numbers. Between like materials the Tauc gap did no better than predicting no change. There were too few cases to judge dielectric constant κ. No formation energy or thermal conductivity was compared. The check didn't have the cap on the spectrum, or our DFT code's relaxation, spectra and levels, so the errors with those are untested.", "properties": {"density": {"bar": "met", "least_change_taken_as_resolved": "10%"}, "Young's modulus": {"bar": "missed, with an error in a change of 20%, against a bar of 13% and 44% for predicting no change", "least_change_taken_as_resolved": "22%"}, "refractive index": {"bar": "missed, with an error in a change of 11%, against a bar of 3.5% and 22% for predicting no change", "least_change_taken_as_resolved": "13%"}, "mean bond length": {"bar": "missed, with an error in a change of 2.7% among films, against a bar of 2% and 22% for predicting no change", "least_change_taken_as_resolved": "4%"}, "mean coordination number": {"bar": "missed, with an error in a change of 13% (15% among films), against a bar of 10% and 69% for predicting no change", "least_change_taken_as_resolved": "17%"}}, "failed": {"Tauc gap, between like materials": "an error in a change of 29%, against a bar of 9% and 24% for predicting no change"}}, "atoms_in_the_cell": {"As": 26, "Se": 71}, "density_g_per_cm3": 4.327, "youngs_modulus_gpa": null, "mean_coordination": 2.309, "mean_bond_length_angstrom": 2.404, "formation_energy_ev_per_atom": 0.008, "static_dielectric_constant": 11.123, "refractive_index": 2.752, "tauc_gap_ev": 1.659, "bulk_modulus_gpa": null, "shear_modulus_gpa": null, "electronic_dielectric_constant": 7.759, "hse06_gap_between_levels_at_gamma_ev": 1.629, "failures": [], "structure_from_the_learned_potential": {"cubic_cell_side_angstrom": 14.195, "positions_angstrom": {"As": [[2.011, 4.449, 14.174], [9.221, 11.12, 10.677], [0.283, 13.522, 0.731], [1.143, 12.976, 11.469], [4.237, 13.728, 5.904], [3.747, 13.469, 0.044], [3.114, 11.168, 3.367], [4.207, 5.724, 8.119], [11.091, 13.699, 13.512], [10.437, 3.057, 5.191], [8.704, 5.769, 2.398], [4.125, 7.896, 1.208], [1.853, 6.291, 2.965], [12.779, 7.097, 4.842], [6.787, 8.914, 12.13], [7.358, 1.655, 5.698], [14.135, 9.892, 10.226], [3.159, 7.961, 5.941], [13.355, 4.244, 7.304], [7.688, 1.921, 11.852], [2.094, 1.282, 8.066], [6.756, 5.252, 13.062], [9.78, 9.065, 1.54], [11.566, 9.22, 12.539], [10.292, 10.252, 5.611], [10.921, 5.893, 11.225]], "Se": [[12.874, 12.602, 4.131], [4.086, 12.311, 9.317], [4.191, 5.88, 2.537], [10.599, 12.005, 7.211], [8.829, 8.906, 6.984], [9.72, 11.345, 2.282], [11.814, 3.06, 3.157], [8.801, 7.933, 3.463], [0.865, 8.16, 8.832], [0.991, 4.188, 2.11], [10.565, 7.131, 13.23], [1.939, 11.81, 0.461], [12.643, 1.273, 12.957], [2.296, 3.974, 10.309], [11.134, 2.182, 11.371], [5.42, 1.801, 12.67], [1.061, 9.81, 3.779], [4.911, 7.797, 10.989], [0.056, 11.173, 5.383], [5.368, 7.302, 6.722], [13.822, 8.365, 12.044], [9.068, 10.799, 13.025], [1.811, 2.089, 13.663], [8.445, 11.121, 4.331], [12.006, 2.294, 6.856], [7.155, 10.012, 10.057], [4.101, 11.315, 5.629], [6.272, 13.994, 4.626], [2.947, 1.155, 1.325], [6.628, 2.962, 3.772], [10.868, 9.315, 10.255], [5.792, 3.437, 0.146], [3.668, 2.952, 5.356], [12.155, 9.02, 2.051], [9.231, 0.596, 9.019], [10.207, 4.015, 12.533], [10.661, 6.507, 5.882], [5.245, 10.424, 13.23], [5.446, 13.736, 8.039], [7.027, 6.662, 0.838], [0.892, 5.719, 11.028], [13.679, 13.387, 9.72], [13.758, 4.909, 5.01], [1.427, 2.264, 5.94], [6.881, 11.798, 0.108], [4.668, 9.369, 3.105], [14.137, 4.799, 12.984], [2.315, 9.593, 7.583], [8.334, 12.617, 7.704], [8.602, 4.33, 9.041], [0.684, 2.319, 9.736], [5.322, 12.889, 1.689], [7.348, 5.142, 4.302], [2.19, 5.937, 6.863], [2.035, 10.788, 11.078], [9.968, 0.25, 1.391], [7.739, 14.039, 10.675], [0.659, 13.568, 7.71], [0.251, 14.01, 3.133], [10.177, 2.571, 1.554], [6.76, 3.393, 10.139], [9.52, 0.839, 5.012], [12.427, 6.728, 2.492], [7.16, 10.531, 6.776], [1.686, 7.776, 1.069], [3.122, 14.051, 10.637], [8.845, 6.442, 10.048], [12.659, 12.062, 0.192], [4.788, 3.437, 7.339], [11.808, 6.013, 7.882], [4.534, 6.062, 12.53]]}}, "structure_relaxed_by_dft": {"cubic_cell_side_angstrom": 14.259, "positions_angstrom": {"As": [[1.675, 4.466, 14.22], [8.775, 10.846, 10.701], [0.29, 13.884, 1.069], [0.986, 13.096, 11.483], [4.162, 13.569, 5.897], [3.852, 13.678, 0.201], [3.398, 10.789, 3.385], [3.922, 5.649, 8.123], [11.12, 13.779, 13.594], [10.706, 3.06, 4.908], [8.48, 5.941, 2.614], [4.009, 7.663, 1.123], [1.59, 6.165, 2.929], [12.667, 7.27, 5.081], [6.382, 8.671, 12.134], [7.14, 2.023, 5.614], [14.148, 9.887, 10.139], [3.702, 8.156, 6.045], [13.182, 4.389, 7.391], [7.778, 2.084, 11.593], [1.907, 1.153, 8.03], [6.711, 5.266, 13.237], [9.693, 9.136, 1.58], [11.506, 9.287, 12.54], [10.562, 10.755, 5.152], [10.946, 5.849, 11.457]], "Se": [[13.517, 11.899, 4.262], [4.448, 12.579, 9.713], [3.863, 5.577, 2.357], [11.8, 12.756, 5.75], [9.532, 10.091, 7.202], [9.403, 11.524, 2.041], [12.303, 1.768, 3.642], [8.741, 8.158, 3.566], [1.108, 8.216, 8.844], [0.502, 4.176, 2.015], [10.544, 7.215, 13.358], [1.857, 12.225, 0.338], [12.701, 1.074, 12.646], [2.101, 3.849, 9.99], [11.121, 2.312, 11.419], [5.576, 1.969, 12.566], [1.478, 9.334, 4.28], [4.546, 7.434, 11.07], [0.998, 10.77, 6.071], [5.564, 7.247, 7.289], [13.672, 8.321, 11.901], [8.648, 10.364, 12.997], [2.024, 2.122, 13.713], [8.52, 11.594, 4.199], [11.682, 2.492, 7.062], [6.835, 9.55, 9.961], [4.708, 11.245, 5.415], [6.091, 0.076, 4.626], [3.063, 1.339, 1.458], [6.247, 3.368, 3.803], [10.749, 9.403, 10.282], [6.116, 3.276, 0.198], [3.317, 2.959, 5.312], [12.094, 9.18, 2.075], [9.922, 13.934, 9.878], [10.36, 4.011, 12.891], [10.527, 6.832, 6.124], [4.881, 10.32, 13.138], [5.397, 13.83, 7.993], [6.949, 6.791, 0.887], [0.702, 5.517, 10.875], [13.564, 13.465, 9.665], [13.423, 4.974, 5.077], [1.122, 2.282, 6.045], [6.589, 11.586, 0.033], [4.956, 9.03, 3.007], [14.01, 4.457, 12.744], [2.587, 9.728, 7.81], [9.197, 13.83, 7.641], [9.044, 4.269, 8.971], [0.465, 2.087, 9.736], [5.24, 12.656, 1.819], [6.982, 5.499, 4.455], [2.33, 6.211, 6.415], [1.839, 10.904, 11.116], [9.95, 1.014, 0.837], [7.93, 13.975, 11.126], [0.58, 13.386, 7.723], [0.604, 13.657, 3.518], [11.599, 2.536, 1.546], [7.111, 3.017, 9.459], [9.197, 1.186, 4.66], [12.373, 6.949, 2.689], [7.951, 11.832, 7.448], [1.547, 7.85, 1.179], [3.071, 14.175, 10.823], [8.861, 6.245, 10.238], [12.674, 12.442, 0.619], [4.503, 3.391, 7.266], [11.793, 6.296, 8.042], [4.391, 5.786, 12.75]]}}, "structure_as_vasp_had_left_it": {"cubic_cell_side_angstrom": 14.232, "positions_angstrom": {"As": [[1.738, 4.565, 14.196], [9.029, 10.859, 10.685], [0.45, 13.66, 0.706], [1.117, 12.873, 11.556], [4.145, 13.507, 6.213], [3.973, 13.743, 0.176], [3.216, 11.09, 3.346], [3.84, 5.714, 8.068], [11.31, 13.66, 13.344], [10.599, 3.016, 4.882], [8.497, 5.892, 2.683], [3.96, 7.784, 1.13], [1.538, 6.284, 2.928], [12.75, 7.157, 5.12], [6.554, 8.758, 12.267], [7.064, 2.015, 5.561], [14.077, 9.842, 10.243], [3.298, 8.2, 5.971], [13.193, 4.217, 7.332], [7.652, 2.152, 11.447], [2.011, 1.12, 8.007], [6.767, 5.261, 13.306], [9.774, 9.093, 1.67], [11.497, 9.114, 12.585], [10.469, 10.729, 5.463], [10.893, 5.766, 11.404]], "Se": [[13.219, 12.645, 4.105], [4.663, 12.505, 10.057], [3.874, 5.791, 2.51], [11.078, 12.635, 6.861], [9.189, 9.634, 7.191], [9.538, 11.492, 2.158], [12.233, 1.736, 3.64], [8.732, 8.121, 3.627], [0.77, 8.23, 8.69], [0.574, 4.223, 2.023], [10.34, 7.085, 13.315], [2.182, 12.012, 0.372], [12.934, 1.083, 12.653], [2.147, 3.849, 9.985], [11.382, 2.219, 11.281], [5.46, 2.081, 12.442], [1.193, 9.707, 3.773], [4.83, 7.479, 11.08], [0.356, 11.205, 5.386], [5.302, 7.415, 7.116], [13.707, 8.203, 11.989], [8.893, 10.633, 13.007], [2.044, 2.225, 13.646], [8.533, 11.517, 4.259], [11.658, 2.355, 6.98], [6.986, 9.662, 10.094], [4.474, 11.208, 5.568], [6.059, 14.155, 4.858], [3.011, 1.368, 1.424], [6.2, 3.339, 3.715], [10.807, 9.191, 10.301], [6.114, 3.213, 0.179], [3.236, 2.985, 5.223], [12.11, 9.243, 2.32], [9.897, 0.061, 9.767], [10.397, 3.822, 12.743], [10.568, 6.775, 6.133], [4.99, 10.432, 13.133], [5.524, 13.703, 8.227], [6.927, 6.749, 1.014], [0.725, 5.55, 10.794], [13.718, 13.35, 9.711], [13.354, 4.827, 5.013], [1.109, 2.128, 6.0], [6.638, 11.798, 0.014], [4.783, 9.351, 2.891], [14.04, 4.546, 12.727], [2.297, 9.724, 7.628], [8.963, 13.39, 7.585], [9.037, 4.175, 8.848], [0.585, 2.015, 9.744], [5.434, 12.897, 1.83], [6.988, 5.398, 4.515], [2.097, 6.132, 6.495], [1.965, 10.73, 11.0], [10.075, 0.801, 0.708], [8.027, 13.993, 11.109], [0.853, 13.204, 7.843], [0.614, 14.03, 3.105], [11.628, 2.397, 1.482], [7.055, 2.941, 9.255], [9.117, 1.134, 4.631], [12.445, 6.961, 2.72], [7.604, 11.335, 7.394], [1.506, 7.813, 1.038], [3.143, 14.096, 10.939], [8.807, 6.106, 10.167], [12.806, 12.198, 0.345], [4.447, 3.454, 7.146], [11.804, 6.121, 8.042], [4.486, 5.846, 12.741]]}}, "notes_on_the_results": {"why_null": "Values of youngs_modulus_gpa, bulk_modulus_gpa and shear_modulus_gpa that aren't known to be sound are left out."}, "run_times": ["melt and quench on a learned NEP in LAMMPS, and an anneal on PET-MAD-S 1.6, 6 runs (97 to 103 atoms): 1,077 to 1,174 s each on 4 vCPUs (AMD EPYC).", "r²SCAN+rVV10 relaxation in our DFT code, 6 runs (97 to 103 atoms): 100 to 579 s each on 8 vCPUs (AMD EPYC).", "r²SCAN optical spectrum and HSE06 levels in our DFT code, 6 runs (97 to 103 atoms): 118 to 340 s each on 16 vCPUs (AMD EPYC, Intel Xeon)."]}